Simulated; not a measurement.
{"formula": "Y3FeAl3Sn2", "space_group": "P-62m", "property": "magnetocrystalline anisotropy and orbital moments", "method": {"name": "r²SCAN with spin–orbit coupling, by second variation with a local stand-in for r²SCAN's exchange–correlation kernel in the spins' response", "program": "dft", "known_error": "On 20 ferromagnetic metals in our tests, given their measured structures and orders, it had the measured easy direction for 15 and the anisotropy constant within a factor of two for 10, but another order can reverse its sign."}, "notes": ["Orbital moments are means over a site's atoms, within atomic spheres, in second variation, and positive where parallel to the atom's spin.", "The finest k-mesh has 1,000 points, with 212 empty bands and a smearing of 0.1 eV.", "The anisotropy is for 0 K, and includes the dipolar energy. We haven't tested the orbital moments against measurements.", "The remaining notes are on the crystal's structure and ground state.", "r²SCAN puts the magnetic metals Cr, Fe and Co too low in energy beside many of their compounds, so one that has been made can seem unstable, most of all where that element is among its competing phases.", "r²SCAN can give a metal moments that are too large, or that the real one lacks, and can choose the wrong order."], "caution": "Some of these results are doubtful; see the notes after them.", "values": {"anisotropy_constant_MJ_per_m3": 0.039, "anisotropy_energy_meV_per_magnetic_atom": 0.048, "easy_axis": "c", "direction_is_clear_of_the_k_point_error": false, "orbital_moments_μB": {"spins along c": {"Fe": 0.069}, "spins along a": {"Fe": 0.041}}}, "structure": {"cell": {"a": 7.255, "c": 4.29}, "sites": [["Y", "3f", 0.3904, 0, 0], ["Fe", "1a", 0, 0, 0], ["Al", "3g", 0.7838, 0, 0.5], ["Sn", "2d", "1/3", "2/3", 0.5]], "relaxed_in": "r²SCAN", "starting_structure": "a calculated one from the Alexandria database"}, "ground_state": {"method": "r²SCAN", "program": "dft", "energy_above_hull_meV_per_atom": 64, "magnetic_order": "antiferromagnetic"}, "notes_on_the_results": {"notes": ["In the calculated order, spins are opposed in all of the Fe–Fe pairs at 4.29 Å. The real crystal's pattern can be another.", "Spin–orbit coupling is added to the collinear state by second variation. In r²SCAN the spin moments within atomic spheres are Y ±0.06, Fe ±2.14 μB. Without spin–orbit coupling, and on a rough k-mesh, the gap is about 0.1 eV, though the ground state's bands touch or overlap between its points.", "The easy axis comes out as c. Spins at right angles to it, along a, cost 0.048 meV per magnetic atom more, so K = 0.0393 MJ/m³, to within about 0.0060 from the k-points and their smearing. K is less than semilocal functionals usually miss by in an insulator, so which direction is easier isn't settled.", "In meV per magnetic atom, the energy along a less that along c is made of +0.058 from spin–orbit coupling in second variation and −0.010 from the dipolar fields of every atom's moment, an anion's too (without a sample's shape). Half the change in each element's spin–orbit energy is Y −0.093, Fe +0.173, Al −0.001, Sn −0.030. That splits what two elements cause together equally between them, and would add up to the first part if second order were exact.", "The elements' parts nearly cancel, so second variation may be far off a self-consistent result."]}, "run_times": {"this_property": ["r²SCAN single point with force-theorem magnetic anisotropy, 3 runs (18 atoms, spin-polarised): from 66 s (4×4×4 k-mesh) to 4.8 min (5×5×5 k-mesh, 10×10×10 k-mesh for the non-self-consistent bands) on 16 vCPUs (AMD EPYC), summing to 7.5 min.", "pymatgen, Ewald sums of magnetic dipoles: 1 s on 4 vCPUs (AMD EPYC).", "Together these used 2.0 vCPU-hours."]}}